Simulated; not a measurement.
{"formula": "CdV2O4", "space_group": "I4_1/a", "property": "orbital make-up of the electronic states", "method": {"name": "r²SCAN+U (U = 1 eV on V), with Löwdin's projections of the states", "program": "our DFT code", "known_error": "In our tests on eleven compounds of Cr to Ni, VASP's U, which acts on other orbitals than our DFT code's, gave the d states 1 to 9 points more of the valence edge, in one made the lowest empty state another band's, and moved the d states' centre up by up to 0.4 eV and the anion's p down by up to 0.6 in the five where those were compared, while another choice of orbitals often changes a share by 10 to 60% of itself."}, "notes": ["Our DFT code projects the states on free atoms' orbitals, made orthogonal by Löwdin's method, and our own script averages over energy, so counts and shares are approximate.", "A shell's centre is the mean energy of the middle 80% of its filled states, over all its element's atoms, and its marks are the means around their 10% and 90% points. Its count includes its share of the bonds, so a formally empty shell has one too.", "What a shell has below the lowest energy that is counted, as in the 2s bands of N, O and F, is left out, so its count can be short.", "In our tests against measurement (in arXiv:1505.05245 and arXiv:2007.11150), r²SCAN put the d states of Zn and Cd 1.6 to 3.2 eV too high.", "Energies are from the valence-band top, and states are counted down to −12 eV, or −17 for Cd 4d. A shell may have gaps between its marks, so its centre is a mean and needn't be a level. Weight in a distant band can pull a mark far out, and the centre too.", "The U lowers the filled states of the shell that it acts on and raises the empty ones, so these figures depend on its size.", "The shares of the highest filled and the lowest empty state are means over any states that are degenerate with them. Those within 0.3 eV can differ, since a flatter band nearby can outweigh that state.", "The rest of the states lies in shells that aren't named, such as most elements' outer s, or in no orbital, as between the atoms. Most metals' empty p shells aren't projected on, so their neighbours' counts and shares take in part of that weight.", "The remaining notes are on the crystal's structure and ground state.", "In our tests on oxides, the gap in r²SCAN with a U missed measured ones by 0.5 eV on average, and was about as often too wide as too narrow.", "r²SCAN+U can choose the wrong magnetic order, or give one to a crystal that really has none.", "With a U, an order of the d orbitals can distort a crystal far more than it really does."], "caution": "The crystal's structure or ground state is in some doubt; see the notes after the results.", "values": {"filled_shells": {"Cd 4d": {"electrons_per_atom": 9.9, "centre_eV": -8.15, "lower_mark_eV": -8.5, "upper_mark_eV": -5.8}, "V 3d": {"electrons_per_atom": 3.1, "centre_eV": -2.29, "lower_mark_eV": -5.7, "upper_mark_eV": -0.2}, "O 2p": {"electrons_per_atom": 5.1, "centre_eV": -4.25, "lower_mark_eV": -6.5, "upper_mark_eV": -2.5}}, "shares_within_0.3_eV_of_the_valence_band_top_percent": {"V 3d": 77, "O 2p": 19, "Cd 4d": 1, "the rest": 3}, "shares_within_0.3_eV_of_the_conduction_band_bottom_percent": {"V 3d": 88, "O 2p": 9, "the rest": 3}, "shares_of_the_highest_filled_state_percent": {"V 3d": 69, "O 2p": 25, "Cd 4d": 1, "the rest": 5}, "shares_of_the_lowest_empty_state_percent": {"V 3d": 89, "O 2p": 7, "the rest": 4}}, "structure": {"origin_choice": 2, "cell": {"a": 6.232, "c": 8.508}, "sites": [["Cd", "4a", 0, 0.25, 0.125], ["V", "8d", 0, 0, 0.5], ["O", "16f", 0.0096, 0.0369, 0.735]], "relaxed_in": "r²SCAN+U (U = 1 eV on V)", "starting_structure": "a measured one from the Crystallography Open Database"}, "ground_state": {"method": "r²SCAN+U", "program": "our DFT code", "energy_above_hull_meV_per_atom": 0, "magnetic_order": "antiferromagnetic", "kind_of_order_is_decided_in_this_method": false}, "notes_on_the_results": {"notes": ["The remaining notes are on the crystal's structure and ground state.", "The crystal's relaxation began in space group Fd-3m with 14 atoms in the primitive cell, and didn't keep that symmetry.", "The electrons with a U may settle in several states, and this is the lowest that a search found in this cell."]}, "run_times": {"this_property": ["Our DFT code, r²SCAN+U single point with density of states (28 atoms, 48 k-points, 567-point k-mesh for the density of states, spin-polarised): 4.9 min on 16 vCPUs (AMD EPYC)."]}}